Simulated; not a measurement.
{"formula": "Ga3Ge", "space_group": "I4/mmm", "property": "electric field gradients and quadrupole couplings", "method": {"name": "r²SCAN", "program": "dft", "known_error": "In our tests on 74 crystals, 83 quadrupole couplings of various elements lay typically 10% from the measured ones, and within 25% four times in five, though small ones can be far off."}, "notes": ["The gradients are for atoms at rest. Vzz is the tensor's principal value of largest size. A coupling is the size of eQVzz/h, for the isotope's tabulated quadrupole moment Q (Stone, IAEA, INDC(NDS)-0833, 2021). A site's number counts its element's sites in the structure's order."], "caution": "Some of these results are doubtful; see the notes after them.", "structure": {"cell": {"a": 3.876, "c": 9.743}, "sites": [["Ga", "2a", 0, 0, 0], ["Ga", "4d", 0, 0.5, 0.25], ["Ge", "2b", 0, 0, 0.5]], "relaxed_in": "r²SCAN", "starting_structure": "a calculated one from the Alexandria database"}, "values": {"sites": {"Ga1": {"Vzz_1e21_V_per_m2": 4.54, "asymmetry": 0.0, "Vzz_axis": "along c", "isotope": "69Ga", "quadrupole_coupling_size_MHz": 18.8, "highest_NQR_line_MHz": 9.39}, "Ga2": {"Vzz_1e21_V_per_m2": 4.67, "asymmetry": 0.0, "Vzz_axis": "along c", "isotope": "69Ga", "quadrupole_coupling_size_MHz": 19.3, "highest_NQR_line_MHz": 9.65}, "Ge": {"Vzz_1e21_V_per_m2": 6.83, "asymmetry": 0.0, "isotope": "73Ge", "quadrupole_coupling_size_MHz": 32.4, "highest_NQR_line_MHz": 5.4}}}, "ground_state": {"method": "r²SCAN", "program": "dft", "energy_above_hull_meV_per_atom": 237, "magnetic_order": "none"}, "notes_on_the_results": {"notes": ["By Löwdin's projections, Ga1's p orbital along the axis of Vzz holds 0.54 electrons, and the two across it 0.61 each on average; Ga2's p orbital along the axis of Vzz holds 0.52 electrons, and the two across it 0.62 each on average. These counts move charge from anions to cations, so they compare only between sites with like neighbours, and to about 0.03 electron. In our tests an imbalance of under 0.2 electron followed the gradient poorly.", "At Ge, a coarser mesh of k-points may change the gradient by up to a quarter, or by 0.04 × 10²¹ V/m² where it is small."]}, "run_times": {"this_property": ["r²SCAN single point with electric field gradients (4 atoms, 15,552 k-points): 15 s on 16 vCPUs (AMD EPYC).", "r²SCAN single point with electric field gradients (4 atoms, 5,400 k-points): 32 s on 4 vCPUs (Intel Xeon).", "r²SCAN single point (4 atoms, 3,087 k-points): 28 s on 4 vCPUs (Intel Xeon).", "Together these used 8.0 vCPU-minutes."]}}